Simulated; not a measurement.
{"formula": "VNiGe", "space_group": "Pnma", "property": "phonon-limited electrical resistivity", "method": {"name": "An attempt at harmonic phonons and their coupling to each spin's electrons by linear response in PBEsol, without spin–orbit coupling", "program": "dft", "known_error": "It leaves out magnons and disorder of the spins, and in our tests it gave 0.24 to 0.79 times the measured resistivities of seven magnets that are ordered at 300 K, and Fe's current a polarisation of 21%, against 77% measured in a film (arXiv:2412.20531)."}, "notes": ["It's in PBEsol since we don't run r²SCAN's linear response on magnets.", "The remaining notes are on the crystal's structure and ground state.", "r²SCAN can give a metal moments that are too large, or that the real one lacks, and can choose the wrong order.", "r²SCAN's large moments on V made several metals' volumes over 5% too large in our tests."], "values": {"resistivity_300K_microohm_cm": null}, "structure": {"cell": {"a": 5.991, "b": 3.771, "c": 6.994}, "sites": [["V", "4c", 0.0259, 0.25, 0.1859], ["Ni", "4c", 0.1452, 0.25, 0.5587], ["Ge", "4c", 0.2586, 0.25, 0.8778]], "relaxed_in": "r²SCAN", "starting_structure": "a calculated one from the Materials Project"}, "ground_state": {"method": "r²SCAN", "program": "dft", "energy_above_hull_meV_per_atom": 0, "magnetic_order": "antiferromagnetic"}, "notes_on_the_results": {"notes": ["No value is given. PBEsol loses its moments, so the response would be of another state than the ground state's. Either state may be the real one."]}, "run_times": {"this_property": ["PBEsol single point, 2 runs (12 atoms): 16 s (60 k-points, spin-polarised) and 22 s (588 k-points) on 4 vCPUs (AMD EPYC).", "PBEsol single point (12 atoms, 588 k-points, spin-polarised): 26 s on 16 vCPUs (AMD EPYC).", "PBEsol relaxation (12 atoms, 240 k-points, spin-polarised, 10 steps): 53 s on 16 vCPUs (AMD EPYC).", "Together these used 24 vCPU-minutes."]}}